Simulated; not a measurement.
{"material": "amorphous Sc₀.₈Si₀.₂O₁.₆ on Ge", "family": "amorphous insulators on silicon, germanium and other cubic channels", "design": {"channel": "Ge", "host": "Sc", "guest": "Si", "share": 0.2, "nitrogen": 0}, "what": "one cell of amorphous Sc₀.₈Si₀.₂O₁.₆", "formula": "Sc32O64Si8", "method": "Quenched from the melt with the learned potential PET-MAD, which also gave the vibrations, and relaxed with its cell in r²SCAN (our DFT code). The gap with vibrations is from one snapshot, so its difference from the gap at rest is noisy. A gap is at Γ. It passes over one filled level for every 20 anions, and up to as many empty ones that are spread over fewer than ten atoms. Our DFT code is version 0.2.0, and VASP is version 6.6.1, in our patched build r10. PET-MAD gives forces in two ways, as the gradient of its energy and by a quicker direct prediction, which needn't agree with it. This cell was quenched with the gradient, and the glasses in the method's own check against measurements with the direct forces. The optical permittivity is from r²SCAN in VASP.", "check_against_measurements": {"summary": "This method failed its check, against internal photoemission from one group on 12 channels and photoemission from seven groups on silicon. Between channels, a change in the insulator's conduction edge over the channel's valence edge was 0.68 eV off (root mean square), where 0.5 was allowed and predicting no change gives 0.70. A change of insulator was 0.69 eV off for electrons, against 0.64, and 0.87 for holes, against 0.92. Without silica, both were about twice as far off as predicting no change. Against internal photoemission, the conduction edges of insulators other than silica lay 0.5 eV too low on silicon, on average, and 0.5 eV too high on germanium. Barriers for holes were 0.7 eV too high on average, and Al₂O₃'s and HfO₂'s on silicon 0.9 to 2.3 eV too high. Nine of the alloy channels weren't compared, SiGe among them. The channel's gap, which the barrier for electrons subtracts, is unchecked, as are the density, the permittivity and the bonds.", "properties": {}}, "caveats": ["By our own rule, a cell is partly crystallised if its cations' strongest Bragg peak is over half a perfect crystal's. Glassy ones have 0.15 to 0.4 of it, and some lie between.", "The hybrid's gaps of these glasses can miss those of real films by about 2 eV either way. Silica's is 9.9 eV against a measured 8.9 (Afanas'ev and Stesmans, 2000)."], "quench_ps": 14.1, "partly_crystallised": false, "density_g_cm3": 3.262, "optical_permittivity_zz": 3.581, "gap_ev": {"r2scan": 4.198, "hse06": 5.348, "dielectric_dependent_pbe0": 6.388, "dielectric_dependent_pbe0_with_vibrations": 5.8}, "cations": {"Sc": {"anions_around": 5.656, "median_bond_angstrom": 2.102}, "Si": {"anions_around": 4.0, "median_bond_angstrom": 1.629}}, "largest_force_left_ev_angstrom": 0.033, "structure_from_learned_potential": {"lattice_angstrom": [[11.127, 0.0, 0.0], [0.0, 11.127, 0.0], [0.0, 0.0, 11.127]], "sites_fractional": [["O", 0.7533, 0.1813, 0.7837], ["Sc", 0.8427, 0.2858, 0.433], ["Sc", 0.2135, 0.2894, 0.4692], ["O", 0.2237, 0.4098, 0.6114], ["Sc", 0.3802, 0.9335, 0.5487], ["O", 0.9494, 0.8007, 0.5913], ["O", 0.9079, 0.5749, 0.3237], ["Sc", 0.1065, 0.2577, 0.9668], ["O", 0.1474, 0.8398, 0.8213], ["O", 0.7494, 0.649, 0.4919], ["Sc", 0.9094, 0.924, 0.2728], ["O", 0.6993, 0.764, 0.9697], ["O", 0.1399, 0.2737, 0.1532], ["O", 0.1936, 0.9969, 0.5589], ["Si", 0.0328, 0.3708, 0.1839], ["Sc", 0.9489, 0.6729, 0.4682], ["O", 0.419, 0.4914, 0.7633], ["O", 0.5079, 0.5054, 0.5097], ["Sc", 0.514, 0.3459, 0.4167], ["O", 0.9543, 0.3239, 0.2961], ["O", 0.6037, 0.5296, 0.9559], ["Sc", 0.4713, 0.7716, 0.3195], ["O", 0.3537, 0.8017, 0.9143], ["Si", 0.8124, 0.1319, 0.0937], ["O", 0.8038, 0.0759, 0.2273], ["O", 0.2841, 0.631, 0.5326], ["O", 0.2793, 0.3151, 0.937], ["O", 0.4103, 0.3681, 0.2561], ["O", 0.5322, 0.766, 0.5084], ["O", 0.3809, 0.1378, 0.1703], ["Sc", 0.8848, 0.0763, 0.8661], ["Sc", 0.2828, 0.5036, 0.2313], ["Sc", 0.6121, 0.1777, 0.9371], ["O", 0.4889, 0.055, 0.9647], ["O", 0.7633, 0.1321, 0.507], ["O", 0.1025, 0.5014, 0.1876], ["O", 0.1297, 0.7442, 0.0915], ["Sc", 0.1955, 0.8307, 0.2777], ["O", 0.5103, 0.2962, 0.0504], ["Sc", 0.6031, 0.6527, 0.0909], ["Si", 0.4711, 0.252, 0.1859], ["O", 0.5821, 0.6345, 0.2698], ["O", 0.0544, 0.5649, 0.5502], ["O", 0.0693, 0.1872, 0.5467], ["O", 0.3602, 0.7991, 0.6792], ["Sc", 0.4292, 0.6244, 0.6288], ["Sc", 0.3481, 0.1448, 0.8791], ["O", 0.5429, 0.9375, 0.2728], ["Si", 0.8428, 0.7919, 0.9833], ["Sc", 0.6766, 0.4744, 0.5729], ["Sc", 0.9824, 0.82, 0.7601], ["O", 0.7755, 0.9037, 0.3939], ["Sc", 0.3158, 0.7201, 0.0648], ["Sc", 0.7142, 0.6173, 0.8438], ["O", 0.5002, 0.222, 0.7945], ["Sc", 0.8534, 0.9549, 0.5512], ["O", 0.7407, 0.0498, 0.9923], ["O", 0.9452, 0.1392, 0.0324], ["Sc", 0.1368, 0.0986, 0.7085], ["Si", 0.663, 0.7435, 0.572], ["O", 0.8873, 0.694, 0.8782], ["O", 0.7405, 0.2588, 0.0712], ["O", 0.6327, 0.639, 0.6821], ["O", 0.3287, 0.8751, 0.3913], ["Sc", 0.99, 0.6518, 0.1867], ["Sc", 0.7879, 0.4228, 0.0218], ["O", 0.5304, 0.0401, 0.5305], ["O", 0.2807, 0.9197, 0.1321], ["Sc", 0.8718, 0.3201, 0.7432], ["O", 0.7693, 0.5587, 0.131], ["O", 0.7201, 0.8581, 0.6378], ["Sc", 0.2038, 0.1035, 0.1786], ["Sc", 0.6473, 0.0414, 0.3666], ["Si", 0.294, 0.8553, 0.7964], ["Sc", 0.1126, 0.9111, 0.0207], ["Sc", 0.6226, 0.1511, 0.6401], ["Sc", 0.4569, 0.963, 0.114], ["O", 0.1804, 0.088, 0.9762], ["O", 0.8003, 0.4518, 0.8387], ["O", 0.0289, 0.7693, 0.3257], ["O", 0.1877, 0.1291, 0.3594], ["Sc", 0.7349, 0.5572, 0.3128], ["O", 0.9643, 0.3832, 0.0523], ["O", 0.071, 0.9712, 0.189], ["Sc", 0.3905, 0.333, 0.6731], ["O", 0.4795, 0.7797, 0.1188], ["O", 0.0076, 0.22, 0.8114], ["O", 0.9566, 0.9995, 0.7158], ["O", 0.8771, 0.7904, 0.1255], ["Sc", 0.4217, 0.433, 0.9397], ["O", 0.381, 0.264, 0.4998], ["O", 0.844, 0.3819, 0.5832], ["O", 0.3585, 0.5449, 0.0616], ["O", 0.5717, 0.2092, 0.2863], ["Si", 0.1075, 0.0687, 0.4649], ["O", 0.3051, 0.9987, 0.7714], ["O", 0.265, 0.2115, 0.7251], ["Si", 0.1899, 0.5242, 0.5261], ["O", 0.9888, 0.0002, 0.4236], ["O", 0.5923, 0.3145, 0.5948], ["O", 0.3048, 0.6806, 0.2572], ["O", 0.9284, 0.9033, 0.9323], ["O", 0.7028, 0.4013, 0.3958], ["O", 0.2056, 0.4538, 0.3937]]}, "structure_after_r2scan": {"lattice_angstrom": [[10.893, 0.009, 0.208], [0.009, 11.16, 0.138], [0.208, 0.138, 11.257]], "sites_fractional": [["O", 0.7473, 0.181, 0.7819], ["Sc", 0.8417, 0.289, 0.4348], ["Sc", 0.2105, 0.2949, 0.4566], ["O", 0.2105, 0.4064, 0.6044], ["Sc", 0.3843, 0.9305, 0.5488], ["O", 0.9533, 0.7917, 0.5934], ["O", 0.9023, 0.5816, 0.3136], ["Sc", 0.1007, 0.2547, 0.9691], ["O", 0.1522, 0.8727, 0.821], ["O", 0.7419, 0.6453, 0.4885], ["Sc", 0.913, 0.9207, 0.2742], ["O", 0.6988, 0.7484, 0.9682], ["O", 0.1358, 0.2654, 0.1533], ["O", 0.1979, 0.9989, 0.5614], ["Si", 0.038, 0.3719, 0.1835], ["Sc", 0.9394, 0.6724, 0.4617], ["O", 0.3966, 0.5001, 0.7658], ["O", 0.4887, 0.4918, 0.5261], ["Sc", 0.5089, 0.3396, 0.4209], ["O", 0.961, 0.3316, 0.3028], ["O", 0.61, 0.5186, 0.9424], ["Sc", 0.4725, 0.7737, 0.314], ["O", 0.3606, 0.826, 0.9189], ["Si", 0.8125, 0.1234, 0.0908], ["O", 0.8047, 0.0708, 0.2256], ["O", 0.2639, 0.6383, 0.5475], ["O", 0.2725, 0.3211, 0.9512], ["O", 0.4029, 0.3588, 0.265], ["O", 0.5267, 0.7633, 0.5079], ["O", 0.3943, 0.1344, 0.1703], ["Sc", 0.8772, 0.0704, 0.8615], ["Sc", 0.2959, 0.5107, 0.2304], ["Sc", 0.6129, 0.1925, 0.9371], ["O", 0.4918, 0.0659, 0.9553], ["O", 0.7693, 0.1282, 0.503], ["O", 0.1146, 0.4995, 0.1825], ["O", 0.1319, 0.7532, 0.0768], ["Sc", 0.1998, 0.8405, 0.285], ["O", 0.5198, 0.3057, 0.062], ["Sc", 0.5814, 0.6287, 0.0876], ["Si", 0.4769, 0.2517, 0.1922], ["O", 0.5599, 0.6188, 0.2725], ["O", 0.0359, 0.5523, 0.5376], ["O", 0.0694, 0.1863, 0.5453], ["O", 0.3601, 0.8019, 0.6865], ["Sc", 0.4149, 0.6271, 0.6342], ["Sc", 0.3473, 0.1562, 0.8833], ["O", 0.5511, 0.9376, 0.2669], ["Si", 0.843, 0.7815, 0.9823], ["Sc", 0.6652, 0.4681, 0.5758], ["Sc", 0.991, 0.8194, 0.7584], ["O", 0.779, 0.8975, 0.3976], ["Sc", 0.3194, 0.7323, 0.0645], ["Sc", 0.7205, 0.6149, 0.8374], ["O", 0.488, 0.2723, 0.8247], ["Sc", 0.8578, 0.9449, 0.5522], ["O", 0.7331, 0.0476, 0.9966], ["O", 0.9491, 0.1218, 0.027], ["Sc", 0.142, 0.0993, 0.7085], ["Si", 0.6566, 0.7382, 0.5721], ["O", 0.8977, 0.6896, 0.8773], ["O", 0.7495, 0.2542, 0.0656], ["O", 0.626, 0.6314, 0.6809], ["O", 0.3315, 0.8745, 0.395], ["Sc", 0.005, 0.6559, 0.1848], ["Sc", 0.7869, 0.4217, 0.0195], ["O", 0.5365, 0.036, 0.5253], ["O", 0.2926, 0.9216, 0.1399], ["Sc", 0.8767, 0.3187, 0.7415], ["O", 0.7475, 0.5441, 0.1328], ["O", 0.715, 0.85, 0.6363], ["Sc", 0.213, 0.1024, 0.1779], ["Sc", 0.6495, 0.0381, 0.3635], ["Si", 0.3044, 0.8744, 0.799], ["Sc", 0.1025, 0.9228, 0.0188], ["Sc", 0.6345, 0.1405, 0.6298], ["Sc", 0.4719, 0.9634, 0.105], ["O", 0.1891, 0.0888, 0.981], ["O", 0.815, 0.4499, 0.8374], ["O", 0.0299, 0.7694, 0.3224], ["O", 0.1939, 0.1287, 0.358], ["Sc", 0.7257, 0.5575, 0.3102], ["O", 0.9667, 0.384, 0.0568], ["O", 0.0748, 0.9732, 0.1899], ["Sc", 0.3811, 0.3435, 0.6717], ["O", 0.489, 0.7814, 0.1188], ["O", 0.0052, 0.2093, 0.8128], ["O", 0.9483, 0.9945, 0.7109], ["O", 0.8788, 0.7818, 0.1218], ["Sc", 0.4248, 0.4272, 0.9322], ["O", 0.3714, 0.2577, 0.5056], ["O", 0.8335, 0.3757, 0.5852], ["O", 0.3882, 0.558, 0.0653], ["O", 0.5768, 0.2105, 0.2922], ["Si", 0.1122, 0.0688, 0.4665], ["O", 0.329, 0.0133, 0.7593], ["O", 0.2564, 0.2226, 0.7393], ["Si", 0.1799, 0.5257, 0.5248], ["O", 0.9979, 0.9932, 0.4243], ["O", 0.5836, 0.3009, 0.5961], ["O", 0.2989, 0.689, 0.2536], ["O", 0.9231, 0.8986, 0.9282], ["O", 0.6971, 0.4026, 0.4017], ["O", 0.2148, 0.4675, 0.3926]]}, "run_times": ["r²SCAN and HSE06 on the channel's crystal in our DFT code (8 atoms): 44 s on 16 vCPUs (Intel Xeon).", "melt and quench of the insulator on the channel with PET-MAD, 10 runs (234 atoms): 721 to 1,499 s each on 16 vCPUs (AMD EPYC, Intel Xeon).", "r²SCAN relaxation of the stack in our DFT code, 10 runs (234 atoms): 256 to 533 s each on 16 vCPUs (AMD EPYC, Intel Xeon).", "melt, quench and vibrations of the glass with PET-MAD, on its energy's gradient, 6 runs (104 atoms): 3,682 to 3,884 s each on 4 vCPUs (AMD EPYC).", "r²SCAN relaxation of the glass in our DFT code, 6 runs (104 atoms): 75 to 709 s each on 16 vCPUs (AMD EPYC, Intel Xeon).", "levels of the glass in our DFT code, once with HSE06 and twice with dielectric-dependent PBE0, 6 runs (104 atoms): 273 to 577 s each on 16 vCPUs (AMD EPYC, Intel Xeon)."]}